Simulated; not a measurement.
{"formula": "BiGe4Te5", "space_group": "Immm", "property": "relaxed structure and formation energy", "method": {"name": "r²SCAN+rVV10", "program": "dft", "known_error": "On compounds with a large volume per atom in our tests, it missed measured formation enthalpies by 0.06 eV per atom and volumes by 1.7% on average. Its competing phases and elements may have used any of our builds. Put on one zero, their energies agreed within 0.13 meV per atom in nine of ten, but about one magnetic run in fifty ended in another state."}, "notes": ["A learned potential took the relaxation's first steps, and DFT finished it. No distortion of lower symmetry was looked for, except any that an order of spins or orbitals brings, so the crystal may be unstable against one.", "The values with spin–orbit coupling rest on a further run, with no atom moved. All the others leave it out.", "The hull is built from a list of measured and predicted phases of these elements, in the same method. Most of those were relaxed by a learned potential and then loosely by DFT, which in a few left the potential's cell as it was.", "Without spin–orbit coupling, which lowers free atoms of Tl, Pb, Bi and Po, the cohesive energy is too high.", "The states at the Fermi level are averaged over about 0.1 eV.", "A label such as Ge1 counts that element's sites, in the structure's order.", "The formation energy is relative to rhombohedral Bi, diamond Ge and trigonal Te.", "Our list of phases has no other structure of this formula, so none was compared."], "values": {"formation_energy_eV_per_atom": -0.001, "energy_above_hull_meV_per_atom": 121, "cohesive_energy_eV_per_atom": 3.13, "band_gap_eV": 0.0, "states_at_fermi_level_per_eV_per_atom": 0.37, "unenhanced_sommerfeld_coefficient_mJ_per_K2_per_mol_of_atoms": 0.86, "density_g_per_cm3": 6.86, "volume_Å3_per_atom": 27.54, "magnetic_order": "none", "formation_energy_with_spin_orbit_eV_per_atom": -0.004, "band_gap_with_spin_orbit_eV": 0.0, "states_at_fermi_level_with_spin_orbit_per_eV_per_atom": 0.21, "dimensions_of_bonding": 3, "is_polar": false, "nearest_neighbours_Å": {"Ge–Te": 2.91, "Bi–Te": 3.01}, "neighbours": {"Bi": "6 Te (2 at 3.01 and 4 at 3.20 Å) [BiTe₆ octahedron, angles 81 to 99°]", "Ge1": "6 Te (2 at 2.91, 2 at 3.01 and 2 at 3.02 Å) [GeTe₆ octahedron]", "Ge2": "6 Te (2 at 2.92, 2 at 3.02 and 2 at 3.09 Å) [GeTe₆ octahedron, angles 85 to 92°]", "Te1": "2 Bi at 3.01 Å and 4 Ge at 3.09 Å", "Te2": "4 Ge (2 at 2.91 and 2 at 3.02 Å) and 2 Bi at 3.20 Å", "Te3": "6 Ge (2 at 2.92, 2 at 3.01 and 2 at 3.02 Å)"}, "lowest_mixture_of_other_formulas": [{"formula": "BiGeTe3", "space_group": "P-31m", "share_of_atoms": 0.5, "formation_energy_eV_per_atom": -0.189, "structure_is_by_analogy": true}, {"formula": "GeTe", "space_group": "R-3m", "share_of_atoms": 0.4, "formation_energy_eV_per_atom": -0.069, "structure_is_from": "Alexandria"}, {"formula": "Ge", "share_of_atoms": 0.1}], "energy_above_that_mixture_meV_per_atom": 121}, "structure": {"cell": {"a": 4.155, "b": 6.024, "c": 22.008}, "sites": [["Bi", "2a", 0, 0, 0], ["Ge", "4i", 0, 0, 0.2031], ["Ge", "4i", 0, 0, 0.3963], ["Te", "2d", 0.5, 0, 0.5], ["Te", "4j", 0.5, 0, 0.1104], ["Te", "4j", 0.5, 0, 0.3028]], "relaxed_in": "r²SCAN+rVV10", "before_relaxation": {"source": "a calculated one from the Alexandria database", "space_group": "Immm", "cell": {"a": 4.174, "b": 6.081, "c": 22.469}, "sites": [["Bi", "2a", 0, 0, 0], ["Ge", "4i", 0, 0, 0.203], ["Ge", "4i", 0, 0, 0.3957], ["Te", "2d", 0.5, 0, 0.5], ["Te", "4j", 0.5, 0, 0.1109], ["Te", "4j", 0.5, 0, 0.3029]]}}, "notes_on_the_results": {"notes": ["Through its 6 Te, Bi shares edges with 2 Bi and 10 Ge, and corners with 2 Bi (Bi–Te–Bi 180°) and 4 Ge. Through its 6 Te, Ge1 shares edges with 1 Bi and 11 Ge, and corners with 2 Bi and 4 Ge (Ge–Te–Ge 175 to 178°). Through its 6 Te, Ge2 shares edges with 4 Bi and 8 Ge, and corners with 6 Ge (Ge–Te–Ge 174 to 180°).", "No lower state came from starting with parallel or opposed spins. The first, coarse run had moments, which died in the relaxation."]}, "run_times": {"relaxation_and_ground_state": ["The learned potential PET-MAD, first guess at the structure, which DFT may not use (10 atoms): 12 s on 4 vCPUs (AMD EPYC).", "r²SCAN+rVV10 single point, 2 runs (10 atoms): 9 s (120 k-points, light settings) and 18 s (36 k-points, spin-polarised) on 4 vCPUs (AMD EPYC).", "r²SCAN+rVV10 single point, 7 runs: from 9 s (10 atoms, 336 k-points) to 30 s (20 atoms, 60 k-points, spin-polarised, light settings) on 16 vCPUs (AMD EPYC), summing to 1.8 min.", "r²SCAN+rVV10 relaxation, 2 runs (10 atoms, 200 k-points, spin-polarised, 9 steps): 29 s each on 16 vCPUs (AMD EPYC).", "r²SCAN+rVV10 single point with band energies (10 atoms, 160 k-points, bands at 142 k-points): 18 s on 16 vCPUs (AMD EPYC).", "r²SCAN+rVV10 single point with density of states (10 atoms, 100 k-points, 800-point k-mesh for the density of states): 12 s on 16 vCPUs (AMD EPYC).", "r²SCAN+rVV10+SOC single point with density of states (10 atoms, 100 k-points, 800-point k-mesh for the density of states): 37 s on 16 vCPUs (AMD EPYC).", "Together these used 64 vCPU-minutes."]}}